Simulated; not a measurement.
{"formula": "La2Au4Ga3Al", "space_group": "P-4m2", "property": "relaxed structure and formation energy", "method": {"name": "r²SCAN", "program": "our DFT code", "known_error": "On alloys and other crystals with few anions or none in our tests, it missed measured formation enthalpies by 0.05 eV per atom and volumes by 1.5% on average. Its competing phases and elements may have used any of our builds. Put on one zero, their energies agreed within 0.13 meV per atom in nine of ten, but about one magnetic run in fifty ended in another state."}, "notes": ["A learned potential took the relaxation's first steps, and DFT finished it. No distortion of lower symmetry was looked for, except any that an order of spins or orbitals brings, so the crystal may be unstable against one.", "The values with spin–orbit coupling rest on a further run, with no atom moved. All the others leave it out. In our tests on six compounds, our DFT code and VASP differed by 0.01 eV per atom on average in the coupling's effect on the formation energy.", "The hull is built from a list of measured and predicted phases of these elements, in the same method. Most of those were relaxed by a learned potential and then loosely by DFT, which in a few left the potential's cell as it was.", "In our tests the cohesive energies of 22 transition metals missed by 0.4 eV per atom on average, and a compound carries its elements' errors in proportion.", "The states at the Fermi level are averaged over about 0.1 eV.", "A label such as Au1 counts that element's sites, in the structure's order.", "The formation energy is relative to double hcp La, fcc Au, α-Ga and fcc Al.", "Our list of phases has no other structure of this formula, so none was compared."], "structure": {"cell": {"a": 4.445, "c": 10.531}, "sites": [["La", "2g", 0, 0.5, 0.2476], ["Au", "1a", 0, 0, 0], ["Au", "1b", 0.5, 0.5, 0], ["Au", "2g", 0, 0.5, 0.6274], ["Ga", "1c", 0.5, 0.5, 0.5], ["Ga", "2g", 0, 0.5, 0.8681], ["Al", "1d", 0, 0, 0.5]], "relaxed_in": "r²SCAN", "before_relaxation": {"source": "a calculated one from the Alexandria database", "space_group": "P-4m2", "cell": {"a": 4.498, "c": 10.51}, "sites": [["La", "2g", 0, 0.5, 0.2464], ["Au", "1a", 0, 0, 0], ["Au", "1b", 0.5, 0.5, 0], ["Au", "2g", 0, 0.5, 0.6264], ["Ga", "1c", 0.5, 0.5, 0.5], ["Ga", "2g", 0, 0.5, 0.8675], ["Al", "1d", 0, 0, 0.5]]}}, "values": {"formation_energy_eV_per_atom": -0.78, "energy_above_hull_meV_per_atom": 3, "cohesive_energy_eV_per_atom": 4.15, "band_gap_eV": 0.0, "states_at_fermi_level_per_eV_per_atom": 0.53, "unenhanced_sommerfeld_coefficient_mJ_per_K2_per_mol_of_atoms": 1.26, "density_g_per_cm3": 10.39, "volume_Å3_per_atom": 20.81, "magnetic_order": "none", "formation_energy_with_spin_orbit_eV_per_atom": -0.807, "band_gap_with_spin_orbit_eV": 0.0, "states_at_fermi_level_with_spin_orbit_per_eV_per_atom": 0.52, "dimensions_of_bonding": 3, "is_polar": false, "nearest_neighbours_Å": {"Au–Ga": 2.53, "Au–Al": 2.6, "La–Ga": 3.37}, "neighbours": {"La": "6 Ga (4 at 3.37 and 2 at 3.46 Å), 8 Au (4 at 3.41 and 4 at 3.43 Å) and 2 Al at 3.46 Å", "Au1 and Au2": "4 Ga at 2.62 Å, 4 Au at 3.14 Å and 4 La at 3.43 Å [distorted cuboctahedron]", "Au3": "3 Ga (1 at 2.53 and 2 at 2.60 Å), 2 Al at 2.60 Å and 4 La at 3.41 Å", "Ga1": "4 Au at 2.60 Å, 4 Al at 3.14 Å and 4 La at 3.46 Å", "Ga2": "5 Au (1 at 2.53 and 4 at 2.62 Å) and 4 La at 3.37 Å", "Al": "4 Au at 2.60 Å, 4 Ga at 3.14 Å and 4 La at 3.46 Å"}, "lowest_mixture_of_other_formulas": [{"formula": "LaAu2Ga2", "space_group": "P4/nmm", "share_of_atoms": 0.5, "formation_energy_eV_per_atom": -0.76, "structure_is_from": "Alexandria"}, {"formula": "LaAu2GaAl", "space_group": "P4/nmm", "share_of_atoms": 0.5, "formation_energy_eV_per_atom": -0.805, "structure_is_from": "OQMD"}], "energy_above_that_mixture_meV_per_atom": 3}, "notes_on_the_results": {"notes": ["The relaxed crystal is itself among the listed phases, one from Alexandria.", "No lower state came from starting with parallel or opposed spins."]}, "run_times": {"relaxation_and_ground_state": ["The learned potential PET-MAD, first guess at the structure, which DFT may not use (10 atoms): 15 s on 4 vCPUs (AMD EPYC).", "Our DFT code, r²SCAN single point, 8 runs (10 atoms): from 12 s (196 k-points, light settings) to 40 s (432 k-points) on 4 vCPUs (AMD EPYC), summing to 3.6 min.", "Our DFT code, r²SCAN single point, 4 runs (20 atoms, spin-polarised, light settings): from 17 s (98 k-points) to 29 s (96 k-points) on 16 vCPUs (AMD EPYC), summing to 93 s.", "Our DFT code, r²SCAN relaxation, 2 runs (10 atoms): 12 s (196 k-points, 5 steps) and 16 s (432 k-points, 4 steps) on 16 vCPUs (AMD EPYC).", "Our DFT code, r²SCAN single point with band energies (10 atoms, 256 k-points, bands at 121 k-points): 14 s on 16 vCPUs (AMD EPYC).", "Our DFT code, r²SCAN single point with density of states (10 atoms, 147 k-points, 1,176-point k-mesh for the density of states): 13 s on 16 vCPUs (AMD EPYC).", "Our DFT code, r²SCAN+SOC single point with density of states (10 atoms, 147 k-points, 1,176-point k-mesh for the density of states): 35 s on 16 vCPUs (AMD EPYC).", "Together these used 64 vCPU-minutes."]}}